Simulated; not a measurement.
{"fragment": "SiH3N(CH3)2", "formula": "SiC2H9N", "covered_by": "Si*, 25 in the cell, or 15.8 a nm²", "face": "PtSi(011)", "about": "Part of a network of reactions for the thermal atomic layer deposition of PtSi on itself. The slab was cut from the crystal at rev-vdW-DF2's lattice (a = 5.657, b = 3.626, c = 5.967 Å), and is 8.2 Å thick, with its lowest 50% of atoms held and Si outermost. In rev-vdW-DF2 it had the lowest surface energy of 37 endings of 9 low-index faces that aren't polar, each in its smallest cell, at chemical potentials midway between those of the film's equilibria with its two neighbouring solids. In rev-vdW-DF2's tests of this slab with Cl, CO and an adatom, a finer k-mesh than the energies' moved an energy of adsorption by up to 0.02 eV (1.4%), and more held layers by 0.11 eV (9.7%), where the percentages are of those energies' mean size.", "method": "Plane-wave PAW DFT in our DFT code. rev-vdW-DF2 made the structures and vibrations, from starts that learned potentials proposed, and r²SCAN+rVV10, optB88-vdW and RPBE are single points on those structures. optB88-vdW is close kin to rev-vdW-DF2, so their agreement shows little. RPBE has no dispersion, so it binds large fragments too weakly, to the slab and to each other. A star marks what is adsorbed. Energies are electronic, with no zero-point energy unless they say so. PET-MAD ran with D3 dispersion. The slab is Pt48Si48, with its lowest 48 atoms held, in a cell of 1.58 nm² by 27.5 Å, with a dipole correction. Its k-mesh is 2×2 shifted for structures and 2×2 shifted for energies, which are extrapolated from a Gaussian smearing of 0.2 eV. Each energy had a search for lower electronic states. rev-vdW-DF2's also tested for a magnet, and the other methods have spin only where it found one. In a bond or a structure the slab's atoms are marked (s) and the layer's (l), and z is from the slab's highest atom under the layer alone. Atoms count as bonded within 1.22 times the sum of their covalent radii plus 0.1 Å, and hollows of different stacking aren't told apart. Wavenumbers are with the slab held still, so by the reduced mass the stretch of a bond to one of its atoms is too low, by up to about half where that atom is much the lighter. The layer is held still too, so the stretch of a heavy atom's bond to one of its light atoms can be several times too low. The layer serves as the surface. Its atoms stay near their places in the lowest arrangement found in which all touch the slab, and none of the slab's moves by over about 1.8 Å. Each energy is taken against that layer alone. Whatever the equation names is added to the whole layer. Whether such a layer would form, or last at a process's temperature, isn't tested here.", "the_layer_alone_in_rev-vdW-DF2": {"copies_by_their_bonds": {"Si to 1 Pt and 1 Si": 13, "Si to 1 Si": 7, "Si to 1 Pt and 2 Si": 2, "Si to 2 Pt and 1 Si": 2, "no bond to the slab": 1}, "contacts_of_bonding_length_between_copies": {"Si–Si": 39}, "it_rebuilds_the_face": "It moves atoms of the slab by up to about 0.8 Å."}, "known_errors": ["Against 9 binding energies of H, O and small molecules on Ru, Rh and Ir, derived from measurements, the mean absolute error was 0.33 eV (29% of the mean size) in rev-vdW-DF2, 0.49 (43%) in r²SCAN+rVV10, 0.33 (29%) in optB88-vdW and 0.29 (25%) in RPBE. In rev-vdW-DF2, all of them were too strong. RPBE's error is mostly that of NH₃ and two alkanes, which it binds too weakly or not at all. In rev-vdW-DF2, 7 differences between them of over 0.2 eV (0.61 on average) were 25% off, and 100% had the right sign. So rev-vdW-DF2 missed our pass mark (0.2 eV and 25%, with differences under 50% off and 85% right in sign). Trends between faces are barely tested. No measured case had a halogen, a precursor or a large ligand, or was on Mo or a compound.", "That check is of clean faces. Among spectators only two values were checked, water's binding among O on Ru and CO's barrier to burning among O on Rh (with 0.44 of a layer, against the measured 0.5), and the mean absolute error was 0.18 eV (20% of the mean size) in rev-vdW-DF2, 0.33 (37%) in r²SCAN+rVV10, 0.18 (21%) in optB88-vdW and 0.27 (30%) in RPBE. These are too few for a pass.", "A lower arrangement may exist. A fragment that is no step's reactant has seldom had such a start.", "Of 161 random states and tops on covered faces, a search twice as long from another seed found one lower by over 0.1 eV for 29 (18%), by 1.12 eV at most, and only a higher one for 25. It found one for 1 of the 2 that had none.", "In 14 random cases with no spin in the narrower cells, VASP's r²SCAN+rVV10 gave the saddles' heights over their two ends within 0.008 eV of this program's on average (1.0% of their mean size), and 0.04 eV at worst."], "search": "The learned potential PET-MAD relaxed 112 starts, and then 64 changes to the lowest. The starts brought the free molecule down onto the layer, so a lower form may lie behind a barrier. Another learned potential relaxed the lowest again, with more starts. DFT relaxed 3 of the proposed structures. The given state is from one that was taken from the path of a step.", "reaction": "SiH3N(CH3)2(g) → SiH3N(CH3)2*", "its_energy_eV": {"covered": {"rev-vdW-DF2": -1.02, "r²SCAN+rVV10": -1.16, "optB88-vdW": -1.2, "RPBE": 0.09, "range": "1.29 eV, 149% of their mean size (0.18 eV without RPBE)", "signs": "differ, but only by RPBE's"}, "clean": {"rev-vdW-DF2": -1.39, "r²SCAN+rVV10": -1.63, "optB88-vdW": -1.43, "RPBE": -0.31}}, "rise_from_the_clean_face_eV": {"rev-vdW-DF2": 0.36, "r²SCAN+rVV10": 0.46, "optB88-vdW": 0.23, "RPBE": 0.4, "range": "0.23 eV, 63% of their mean size (0.23 eV without RPBE)", "signs": "agree"}, "in_rev-vdW-DF2": {"bonded": "N to 1 Si", "bonded_on_the_clean_face": "N to 1 Si", "bonds_to_the_slab_Å": {"N5–Si(l)": [2.01]}, "own_bonds_Å": {"C1–N5": 1.5, "N5–C6": 1.5, "N5–Si10": 1.84, "Si10–H11": 1.48, "Si10–H12": 1.49, "Si10–H13": 1.48}, "bader_charge_e": -0.02, "bader_charges_e": {"C1": 0.24, "N5": -1.52, "C6": 0.26, "Si10": 2.7}, "work_function_eV": {"the_layer_alone": 4.58, "with_it": 3.63}, "wavenumbers_cm-1": "30 62 93 136 196 221 222 261 271 283 328 429 597 640 677 858 879 889 913 987 1082 1093 1156 1206 1387 1413 1423 1434 1443 1452 2155 2197 2220 2918 2929 2998 3005 3007 3034", "structure_Å": "C1 0.00 0.00 4.79; H2 0.48 -0.86 4.30; H3 0.14 -0.05 5.88; H4 0.45 0.93 4.41; N5 -1.47 0.00 4.48; C6 -2.09 1.19 5.14; H7 -3.18 1.19 4.96; H8 -1.89 1.15 6.23; H9 -1.66 2.11 4.72; Si10 -2.24 -1.54 5.11; H11 -3.69 -1.42 4.83; H12 -1.97 -1.50 6.58; H13 -1.56 -2.68 4.45; Si(l) -1.76 0.09 2.49"}, "doubts": ["Some of these results are doubtful; see the notes after them."], "notes_on_the_results": {"doubts": ["SiH3N(CH3)2* moves distant atoms of the slab or the layer by up to 0.65 Å, so its energy may include a change of the face itself."]}, "run_times": ["a search for a fragment's layers with the learned potential PET-MAD (124 atoms): 2,722 s on 16 vCPUs (AMD EPYC).", "anneals by molecular dynamics, and relaxations with a learned potential, and not DFT (121 atoms): 119 s on one shared H100.", "relaxations with a learned potential, and not DFT, 2 runs (121 to 134 atoms): 1 to 34 s each on one shared H100.", "rev-vdW-DF2 relaxation of a slab in our DFT code, 8 runs (121 to 134 atoms): 138 to 732 s each on 16 vCPUs (AMD EPYC, Intel Xeon).", "rev-vdW-DF2 single point on a slab in our DFT code, with a search for lower electronic states, 4 runs (121 to 134 atoms): 43 to 696 s each on 16 vCPUs (AMD EPYC, Intel Xeon).", "a search for a fragment's poses with the learned potential PET-MAD (134 atoms): 968 s on 16 vCPUs (Intel Xeon).", "r²SCAN+rVV10 single point on a slab in our DFT code, with a search for lower electronic states, 2 runs (121 to 134 atoms): 398 to 448 s each on 16 vCPUs (Intel Xeon).", "optB88-vdW single point on a slab in our DFT code, with a search for lower electronic states, 2 runs (121 to 134 atoms): 41 to 55 s each on 16 vCPUs (AMD EPYC).", "RPBE single point on a slab in our DFT code, with a search for lower electronic states, 2 runs (121 to 134 atoms): 62 to 69 s each on 16 vCPUs (Intel Xeon).", "rev-vdW-DF2 force constants of an adsorbate by finite differences in our DFT code, 3 runs (134 atoms): 919 to 1,609 s each on 16 vCPUs (Intel Xeon)."]}